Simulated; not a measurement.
{"material": "amorphous Co₅₉Fe₃₁B₁₀", "nominal_atomic_percent": {"B": 10.0, "Co": 59.0, "Fe": 31.0}, "how_its_cells_were_made": "The learned potential PET-OMat-S 1.0 cooled 4 melts of about 100 atoms (starting temperature 2700 to 2900 K) at 75 to 80 K/ps, with its pressure corrected to DFT's, to 45% of their starting temperature, and then to 300 K in a few ps. VASP, in r²SCAN at one k-point, with collinear spin from a ferromagnetic start, then relaxed each glass's atoms and volume at 0 K. So fast a quench leaves more disorder than a real glass has, and the composition may really crystallise or unmix.", "cell": "Number 4 of 4. One cell's values scatter about the glass's.", "atoms_in_the_cell": {"B": 10, "Co": 60, "Fe": 31}, "structure": {"method": "A learned potential's quench, relaxed in r²SCAN by VASP.", "cubic_cell_side_angstrom": 10.268, "positions_angstrom": {"B": [[1.32, 0.76, 3.45], [7.59, 5.84, 8.64], [9.17, 7.42, 3.27], [0.09, 2.36, 0.03], [9.35, 7.35, 5.92], [5.22, 7.91, 9.64], [7.02, 2.5, 3.15], [1.12, 4.42, 1.63], [4.0, 9.64, 2.0], [8.08, 5.56, 3.59]], "Co": [[5.05, 2.74, 3.07], [6.32, 9.0, 8.0], [9.93, 1.53, 4.48], [2.0, 9.87, 1.91], [7.74, 7.28, 4.77], [4.56, 5.23, 2.73], [6.4, 3.2, 5.37], [3.37, 0.83, 3.54], [8.44, 10.18, 7.0], [9.78, 5.76, 4.62], [0.7, 7.72, 4.66], [5.18, 1.21, 5.05], [6.56, 1.29, 7.03], [3.83, 3.81, 4.8], [1.89, 5.27, 5.37], [3.42, 7.34, 1.87], [8.37, 3.62, 4.19], [10.25, 4.44, 10.27], [7.19, 7.52, 9.91], [6.67, 9.36, 5.55], [9.09, 7.86, 1.18], [5.68, 6.32, 8.35], [8.42, 1.15, 2.69], [0.83, 1.98, 2.0], [2.1, 3.14, 0.18], [9.98, 0.74, 8.62], [3.55, 6.69, 9.66], [4.56, 0.38, 7.77], [1.72, 5.04, 8.74], [3.11, 1.29, 6.1], [4.7, 2.73, 6.99], [8.47, 2.76, 9.47], [6.79, 3.78, 7.74], [1.84, 2.47, 4.62], [5.47, 5.99, 0.67], [4.05, 8.35, 7.99], [3.25, 6.11, 7.31], [7.21, 6.84, 2.27], [9.73, 5.62, 2.19], [1.69, 7.52, 8.57], [4.73, 3.53, 0.9], [2.46, 3.62, 6.89], [8.01, 7.41, 7.38], [9.33, 0.71, 0.57], [2.34, 7.88, 6.23], [6.18, 5.42, 4.35], [3.77, 1.35, 1.15], [9.66, 6.79, 9.12], [8.25, 5.59, 0.4], [8.72, 9.04, 9.14], [6.66, 4.21, 9.95], [8.64, 2.48, 6.82], [0.62, 2.95, 8.41], [2.77, 3.37, 2.57], [9.26, 9.32, 5.05], [5.67, 7.28, 6.15], [6.85, 4.37, 2.21], [0.06, 8.73, 7.21], [1.18, 6.47, 0.46], [0.41, 6.25, 6.95]], "Fe": [[1.54, 9.96, 5.17], [7.86, 5.26, 6.13], [5.26, 10.11, 10.13], [5.48, 7.94, 3.79], [5.52, 8.34, 1.44], [7.43, 0.71, 9.12], [0.37, 3.82, 3.51], [1.6, 0.83, 10.13], [2.87, 8.54, 3.76], [0.57, 8.9, 10.11], [5.07, 4.96, 6.44], [0.73, 1.38, 6.63], [2.97, 2.0, 8.57], [7.49, 9.68, 0.97], [7.65, 9.08, 3.23], [2.1, 9.88, 7.86], [0.93, 7.74, 2.34], [9.22, 4.65, 8.14], [1.99, 5.72, 3.09], [4.15, 9.34, 5.69], [4.2, 4.39, 8.88], [5.77, 0.32, 2.82], [5.51, 2.21, 9.19], [3.05, 5.1, 0.89], [6.67, 1.93, 1.06], [10.03, 9.73, 2.75], [3.8, 6.49, 4.72], [0.09, 3.81, 6.0], [3.12, 9.02, 10.21], [7.61, 1.17, 4.87], [8.9, 3.22, 1.6]]}}, "density": {"method": "The volume that VASP's r²SCAN gave after the learned potential's quench.", "known_error": "Against 31 measured amorphous metals it was 3% high on average, and its root-mean-square error in a change was 9%.", "g_per_cm3": 8.25}}